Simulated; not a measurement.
{"defect": "P in place of In (an antisite)", "place": "6.8 Å into the InP from interface 1, the (001) interface of In₀.₅Ga₀.₅As under InP", "stack": "In₀.₅Ga₀.₅As on InP(001)", "series": ["P on the In site of InP in a stack of In₀.₅Ga₀.₅As on InP(001), by its depth at interface 1, the (001) interface of In₀.₅Ga₀.₅As under InP"], "model": "The clean cell has 192 atoms and is 11.8 × 11.8 Å in the plane. It repeats 19 Å of In₀.₅Ga₀.₅As and 16 Å of InP, with no vacuum. The cell is a coherent (001) superlattice of 19 Å of In₀.₅Ga₀.₅As and 16 Å of InP, with InP's r²SCAN lattice constant in the plane (a = 5.907 Å). The In₀.₅Ga₀.₅As is stretched by 0.3%. An alloy is ordered, so that each site's four neighbours have their sublattice's mean composition, and its band edges differ somewhat from a random one's. Both interfaces have In–As bonds. It was built from the ideal lattices, and r²SCAN relaxed its atoms and its period.", "method": "Plane-wave PAW DFT in our DFT code, with waves that fade out about a cutoff of 510 eV and end at 561, the one k-point (¼, ¼, ¼) and 0.01 eV of Gaussian smearing. The meta-GGA r²SCAN and the screened hybrid HSE06 each relaxed all the atoms, at a fixed lattice. The learned potential PET-MAD, which knows no charge, relaxed 46 starts near this site and proposed 17 forms. Rough neutral single points, and then the relaxed states' orbitals, suggested which charges could be stable with the Fermi level between about -0.5 and 1.2 eV on HSE06's scale below. No charge past ±4 was tried, nor past ±2 in a cell that differs from the clean one only by an O atom or an added H. r²SCAN relaxed the likeliest forms, and some that were built by rule, with the charge +2, +1, 0, −1 or −2. In each charge that it held, it also relaxed any new form among the lowest two that another learned potential found from those forms and 32 or more distortions. That search had two rounds, whose starts and forms are counted together, repeats included. The second had more and other distortions, and handed up to twice as many forms to r²SCAN. HSE06 relaxed the lowest of them and further starts, with the charge +2, +1, 0, −1 or −2. Each charge's lowest state was then solved again, in every functional, with a free spin and a search for lower electronic states. A charge counts only if it stays at the defect. Its periodic images are removed by this study's own solution of Komsa and Pasquarello's model, with a Gaussian charge and a fitted dipole between layers of calculated permittivity, lined up at the far atoms. As a check, HSE06 relaxed each state again in a cell of twice the area, without that search. A layer's band edges are calculated apart, in the same functional on a k-mesh, and lined up by the potential at its inner atoms. They are the bulk material's, and lack a thin layer's confinement, though a monolayer's are those of the lone sheet. A crystal's have r²SCAN's shift from spin–orbit coupling, which nothing else has, and a glass's lie in the tails of its bands. No energy has vibrations or temperature.", "known_errors": "Against 10 measured levels of dangling bonds at Si and SiC under SiO₂, HSE06 was 0.58 eV off on average (28% of the gap). That failed our check, as it did no better between like cases than predicting no change. On Si its +1/0 levels were on average 0.31 eV too low (28%), and its 0/−1 levels 0.13 eV too high (12%). On SiC those of a C adatom over a second-layer C, which may not be the measured centre, were 2.01 eV too high (62%). Against 46 measured levels of main-group defects in bulk crystals, placed in the middle of such stacks' channels, HSE06 gave a value for 43, and was 0.13 eV off on average (7% of the gap). That missed our marks, but beat predicting no change between like cases. Against 24 measured levels of transition metals placed likewise, HSE06 was 0.18 eV off on average (13% of the gap). That passed our check. Against 7 measured valence offsets of heterojunctions, HSE06 was 0.12 eV off on average (23% of their size). That missed our marks, but beat predicting no change between like cases. HSE06's isotropic hyperfine couplings were a median of 22% from 9 measured ones. That missed our marks, but beat predicting no change between like cases. This stack's HSE06 barrier for holes from In₀.₅Ga₀.₅As into InP, as a mean over its interfaces, is 0.11 eV (33%) over the median of 3 laboratories' measurements. A 4×4 k-mesh moved r²SCAN's formation energies of seven defects by up to 0.03 eV (about 1%) in a stack on Si that is 12 Å wide, and a Si vacancy's by 0.18 eV (about 5%) in one of 11 Å. The search for forms had one round unless the method says two, and it can miss a lower one, above all in a glass. After one round, a harder search put some charge over 0.1 eV lower in r²SCAN in 18 of 70 random defects, by 0.55 eV on average (19% of those formation energies) and up to 1.3. After two, a third round did so in 8 of 50 others, by 0.47 eV on average (23% of those formation energies) and up to 1.0. A state with fewer than two unpaired electrons had our DFT code's light search for lower electronic states, and its standard one lowered none of 180 such states. In 139 defects, VASP's r²SCAN levels on the same structures differed by 0.02 eV on average (0.8% of the first layer's HSE06 gap).", "notes": ["At a level outside the gap of In₀.₅Ga₀.₅As, one of the two charges would in time give its carrier to those bands. It stays at the defect here, since this thin cell's gap is wider or its own atoms hold it."], "conventions": "Edges, levels and orbitals count from each functional's own valence edge of In₀.₅Ga₀.₅As, where that layer comes nearest to the defect. A formation energy has the Fermi level there, and exchanges atoms with black P and tetragonal In. A solid element has its r²SCAN structure, a dense k-mesh, and no spin unless it's Cr, Mn, Fe, Co or Ni. A hybrid's energy for a metal is a doubtful zero, as the program often warned there of an unstable state, and its search lowered Co and Ni by 0.1 to 0.3 eV an atom. Atoms keep their numbers in the clean stack. The near atoms' places count from the defect's centre, with z across the layers. Each is at its periodic image nearest that, so a bond may cross the cell's edge. An IAO charge is an atom's charge in our DFT code's intrinsic atomic orbitals. A distortion includes any shift of whole layers against each other, which so small a cell can exaggerate.", "the_site_in_the_clean_stack_in_HSE06": {"atoms": [{"atom": "In144", "bonds_angstrom": ["P 2.556", "P 2.556", "P 2.558", "P 2.558"], "bond_angles_degrees": [109.2, 109.2, 109.5, 109.6, 109.6, 109.7], "iao_charge": 0.32}]}, "band_edges_eV": {"HSE06": {"In₀.₅Ga₀.₅As": {"valence": 0.0, "conduction": 0.51}, "InP": {"valence": -0.46, "conduction": 0.86}}, "HISS": {"In₀.₅Ga₀.₅As": {"valence": 0.0, "conduction": 0.83}, "InP": {"valence": -0.5, "conduction": 1.2}}, "TASK": {"In₀.₅Ga₀.₅As": {"valence": 0.0, "conduction": 0.82}, "InP": {"valence": -0.47, "conduction": 1.32}}, "r²SCAN": {"In₀.₅Ga₀.₅As": {"valence": 0.0, "conduction": 0.19}, "InP": {"valence": -0.42, "conduction": 0.58}}, "G₀W₀ from HSE06, in the bulk crystal, on HSE06's scale, with no like correction to the defect's levels": {"known_error": "G₀W₀'s edges aren't shown to be better than the hybrids'. It has no vertex terms or vibrations, its gap of Si is 1.41 eV, or 26% over the 1.12 measured at room temperature, and a start from r²SCAN made seven crystals' gaps 6 to 15% narrower.", "In₀.₅Ga₀.₅As": {"valence": -0.54, "conduction": 0.13}, "InP": {"valence": -1.03, "conduction": 0.44}}}, "lowest held charges as the Fermi level rises through the gap of In₀.₅Ga₀.₅As": {"HSE06": ["+2", "+1"], "HISS": ["+2", "+1", "0"], "TASK": ["+2", "+1", "0"], "r²SCAN": ["+2"]}, "charge_transition_levels": [{"charges": "+2/+1", "eV": {"HSE06": 0.47, "HISS": 0.6, "TASK": 0.42, "r²SCAN": 0.23}, "against In₀.₅Ga₀.₅As": {"in the gap": ["HSE06", "HISS", "TASK"], "over the conduction edge": ["r²SCAN"]}, "in_HSE06": {"both_charges_can_be_the_lowest": true, "mass_weighted_distortion_angstrom_root_u": 4.1, "note": "The two charges differ in their bonds, so the distortion and any relaxation energy include that rebonding, which may have a barrier.", "from the edges of In₀.₅Ga₀.₅As, eV": {"over_valence": 0.47, "under_conduction": 0.05}, "from the edges of InP, eV": {"over_valence": 0.93, "under_conduction": 0.39}, "at the fixed atoms of charge +2": {"vertical_level_eV": 0.75, "relaxation_energy_eV": 0.28}, "at the fixed atoms of charge +1": {"vertical_level_eV": -0.02, "relaxation_energy_eV": 0.49}, "eV in a cell of twice the area": 0.5}}, {"charges": "+1/0", "eV": {"HSE06": 0.59, "HISS": 0.74, "TASK": 0.55, "r²SCAN": 0.4}, "against In₀.₅Ga₀.₅As": {"over the conduction edge": ["HSE06", "r²SCAN"], "in the gap": ["HISS", "TASK"]}, "in_HSE06": {"both_charges_can_be_the_lowest": true, "mass_weighted_distortion_angstrom_root_u": 3.9, "from the edges of In₀.₅Ga₀.₅As, eV": {"over_valence": 0.59, "under_conduction": -0.07}, "from the edges of InP, eV": {"over_valence": 1.05, "under_conduction": 0.27}, "at the fixed atoms of charge +1": {"vertical_level_eV": 0.81, "relaxation_energy_eV": 0.23}, "at the fixed atoms of charge 0": {"vertical_level_eV": 0.37, "relaxation_energy_eV": 0.22}, "eV in a cell of twice the area": 0.63}}, {"charges": "0/−1", "eV": {"HSE06": 1.27, "HISS": 1.47, "TASK": 1.15, "r²SCAN": 0.97}, "against In₀.₅Ga₀.₅As": {"over the conduction edge": ["HSE06", "HISS", "TASK", "r²SCAN"]}, "in_HSE06": {"both_charges_can_be_the_lowest": true, "mass_weighted_distortion_angstrom_root_u": 10.2, "note": "The two charges differ in their bonds, so the distortion and any relaxation energy include that rebonding, which may have a barrier.", "from the edges of In₀.₅Ga₀.₅As, eV": {"over_valence": 1.27, "under_conduction": -0.75}, "from the edges of InP, eV": {"over_valence": 1.73, "under_conduction": -0.41}, "at the fixed atoms of charge −1": {"vertical_level_eV": 0.89, "relaxation_energy_eV": 0.38}, "eV in a cell of twice the area": 1.25}}], "U = E(q+1) + E(q−1) − 2E(q), in eV, by q": {"+1": {"HSE06": 0.12, "HISS": 0.14, "TASK": 0.13, "r²SCAN": 0.17}, "0": {"HSE06": 0.68, "HISS": 0.73, "TASK": 0.61, "r²SCAN": 0.57}}, "charge_states": [{"charge": "+2", "formation_energy_eV": {"HSE06": 1.75, "HISS": 1.86, "r²SCAN": 2.17}, "in_HSE06": {"net_spin_moment_mu_B": 0, "atoms": [{"atom": "P193", "bonds_angstrom": {"P148": 2.252, "P152": 2.253, "P132": 2.256, "P136": 2.256}, "bond_angles_degrees": [109.2, 109.3, 109.5, 109.6, 109.6, 109.6], "iao_charge": 0.47}], "new_bonds_angstrom": {"P132–P193": 2.26, "P136–P193": 2.26, "P148–P193": 2.25, "P152–P193": 2.25}, "largest_move_of_a_host_atom_angstrom": {"within 5 Å": 0.3, "beyond": 0.09}, "localised_orbitals": [{"eV": 0.71, "spin": "both", "filling": 0.0, "share_on_the_near_atoms": 0.67, "largest_shares": {"P132": 0.11, "P136": 0.11, "P193": 0.11, "P148": 0.07}}], "included_correction_for_periodic_images_eV": 0.12, "near_atoms_angstrom": {"P193": [0.11, -0.12, -0.08], "P132": [-1.19, 1.19, -1.38], "P152": [1.41, 1.18, 1.22], "P148": [-1.19, -1.42, 1.22], "P136": [1.41, -1.43, -1.38], "In139": [-2.82, 2.8, -0.02], "In159": [0.04, 2.8, 2.85], "In156": [-2.81, -0.06, 2.85], "In124": [-2.81, -0.19, -2.98], "In127": [0.17, 2.8, -3.02], "In137": [3.04, 2.81, -0.14], "In140": [-2.82, -3.05, -0.14], "In154": [3.03, -0.19, 2.85], "In160": [0.17, -3.05, 2.85], "In122": [3.03, -0.06, -2.98], "In128": [0.04, -3.04, -3.02], "In138": [3.04, -3.05, -0.02]}}, "change of HSE06's formation energy in a cell of twice the area, eV": 0.03}, {"charge": "+1", "formation_energy_eV": {"HSE06": 2.22, "HISS": 2.46, "r²SCAN": 2.4}, "in_HSE06": {"net_spin_moment_mu_B": 1, "atoms": [{"atom": "P193", "bonds_angstrom": {"P132": 2.27, "P152": 2.273, "P148": 2.273}, "bond_angles_degrees": [109.0, 109.3, 109.4], "iao_charge": 0.29}, {"atom": "P136", "bonds_angstrom": {"In138": 2.546, "In122": 2.558, "In128": 2.565}, "bond_angles_degrees": [107.6, 107.8, 108.7], "iao_charge": -0.27, "iao_charge_in_the_clean_stack": -0.32}], "new_bonds_angstrom": {"P132–P193": 2.27, "P148–P193": 2.27, "P152–P193": 2.27}, "largest_move_of_a_host_atom_angstrom": {"within 5 Å": 0.28, "beyond": 0.1}, "hirshfeld_spins": {"P136": 0.32, "P193": 0.17, "P132": 0.07, "P152": 0.05}, "hyperfine_couplings_MHz": [{"atom": "P193", "isotope": "P-31", "isotropic": 2197.4, "principal_values": [2161.6, 2169.4, 2261.3]}, {"atom": "P136", "isotope": "P-31", "isotropic": 795.4, "principal_values": [685.1, 687.9, 1013.2]}, {"atom": "P132", "isotope": "P-31", "isotropic": 137.4, "principal_values": [113.1, 118.5, 180.5]}, {"atom": "In138", "isotope": "In-115", "isotropic": 91.2, "principal_values": [80.5, 84.3, 108.8]}], "localised_orbitals": [{"eV": -0.01, "spin": "up", "filling": 1.0, "share_on_the_near_atoms": 0.75, "largest_shares": {"P136": 0.26, "P193": 0.17, "P132": 0.07, "P152": 0.06}}, {"eV": 0.82, "spin": "down", "filling": 0.0, "share_on_the_near_atoms": 0.71, "largest_shares": {"P136": 0.21, "P193": 0.13, "P132": 0.08, "P152": 0.06}}], "included_correction_for_periodic_images_eV": 0.03, "near_atoms_angstrom": {"P193": [0.04, -0.06, -0.04], "P132": [-1.27, 1.26, -1.33], "P152": [1.36, 1.24, 1.28], "P148": [-1.26, -1.38, 1.27], "P136": [1.56, -1.6, -1.51], "In139": [-2.86, 2.84, -0.01], "In159": [0.03, 2.84, 2.87], "In156": [-2.86, -0.05, 2.87], "In124": [-2.79, -0.17, -2.95], "In127": [0.15, 2.77, -2.99], "In137": [3.01, 2.79, -0.12], "In154": [2.99, -0.17, 2.82], "In160": [0.15, -3.01, 2.82], "In140": [-2.81, -3.03, -0.12], "In122": [3.06, -0.16, -3.0], "In128": [0.14, -3.09, -3.04], "In138": [3.07, -3.1, -0.1]}}, "change of HSE06's formation energy in a cell of twice the area, eV": 0.06}, {"charge": "0", "formation_energy_eV": {"HSE06": 2.8, "HISS": 3.21, "r²SCAN": 2.8}, "in_HSE06": {"net_spin_moment_mu_B": 0, "atoms": [{"atom": "P193", "bonds_angstrom": {"P132": 2.278, "P152": 2.291, "P148": 2.294}, "bond_angles_degrees": [108.7, 109.0, 109.3], "iao_charge": 0.17}], "new_bonds_angstrom": {"P132–P193": 2.28, "P148–P193": 2.29, "P152–P193": 2.29}, "largest_move_of_a_host_atom_angstrom": {"within 5 Å": 0.29, "beyond": 0.12}, "localised_orbitals": [{"eV": 0.36, "spin": "both", "filling": 1.0, "share_on_the_near_atoms": 0.76, "largest_shares": {"P136": 0.31, "P193": 0.15, "P132": 0.06, "P152": 0.05}}], "included_correction_for_periodic_images_eV": 0.0, "near_atoms_angstrom": {"P193": [0.0, 0.0, 0.0], "P132": [-1.33, 1.32, -1.29], "P152": [1.31, 1.32, 1.34], "P148": [-1.32, -1.32, 1.33], "P136": [1.65, -1.71, -1.6], "In124": [-2.77, -0.17, -2.92], "In127": [0.14, 2.75, -2.95], "In154": [2.95, -0.14, 2.79], "In137": [2.98, 2.77, -0.1], "In160": [0.12, -2.97, 2.79], "In139": [-2.9, 2.87, 0.0], "In140": [-2.79, -3.0, -0.11], "In156": [-2.9, -0.03, 2.9], "In159": [0.01, 2.89, 2.91], "In122": [3.09, -0.25, -3.01], "In128": [0.23, -3.13, -3.07], "In138": [3.1, -3.12, -0.18]}}, "change of HSE06's formation energy in a cell of twice the area, eV": 0.1, "higher_forms_without_the_electronic_search": {"HSE06": [{"eV_higher": 0.05, "net_spin_moment_mu_B": 0, "new_bonds_angstrom": {"P132–P193": 2.25, "P136–P193": 2.26, "P152–P193": 2.24}}], "r²SCAN": [{"eV_higher": 0.03, "net_spin_moment_mu_B": 0, "new_bonds_angstrom": {"P132–P193": 2.26, "P148–P193": 2.26, "P152–P193": 2.26}}, {"eV_higher": 0.57, "net_spin_moment_mu_B": 0, "new_bonds_angstrom": {"P132–P193": 2.25, "P136–P152": 2.24, "P148–P193": 2.25, "P152–P193": 2.16}, "broken_bonds_angstrom": {"P152–In159": 3.71}}]}}, {"charge": "−1", "formation_energy_eV": {"HSE06": 4.07, "HISS": 4.67, "r²SCAN": 3.77}, "in_HSE06": {"net_spin_moment_mu_B": 1, "atoms": [{"atom": "P193", "bonds_angstrom": {"P152": 2.28, "P132": 2.325, "P136": 2.378}, "bond_angles_degrees": [116.4, 116.7, 123.5], "iao_charge": 0.01}], "new_bonds_angstrom": {"P132–P193": 2.32, "P136–P193": 2.38, "P152–P193": 2.28}, "largest_move_of_a_host_atom_angstrom": {"within 5 Å": 0.25, "beyond": 0.16}, "hirshfeld_spins": {"P193": 0.3, "P136": 0.14, "P132": 0.12, "P152": 0.07}, "hyperfine_couplings_MHz": [{"atom": "P193", "isotope": "P-31", "isotropic": 1445.5, "principal_values": [1318.4, 1339.1, 1678.9]}, {"atom": "P136", "isotope": "P-31", "isotropic": 452.4, "principal_values": [411.7, 417.7, 527.8]}, {"atom": "P132", "isotope": "P-31", "isotropic": 325.4, "principal_values": [292.9, 299.0, 384.5]}, {"atom": "In138", "isotope": "In-115", "isotropic": 229.5, "principal_values": [220.2, 224.0, 244.2]}], "localised_orbitals": [{"eV": -0.17, "spin": "up", "filling": 1.0, "share_on_the_near_atoms": 0.73, "largest_shares": {"P193": 0.28, "P148": 0.1, "P136": 0.07, "P132": 0.07}}, {"eV": -0.01, "spin": "down", "filling": 1.0, "share_on_the_near_atoms": 0.76, "largest_shares": {"P193": 0.29, "P136": 0.09, "P132": 0.09, "P148": 0.08}}, {"eV": 0.91, "spin": "up", "filling": 1.0, "share_on_the_near_atoms": 0.74, "largest_shares": {"P193": 0.22, "P136": 0.15, "P132": 0.13, "P152": 0.08}}], "included_correction_for_periodic_images_eV": 0.04, "near_atoms_angstrom": {"P193": [0.73, 0.53, -0.74], "P148": [-1.22, -1.45, 1.26], "P152": [1.51, 1.31, 1.25], "P132": [-1.29, 1.41, -1.47], "P136": [1.6, -1.56, -1.48], "In159": [0.04, 2.77, 2.82], "In156": [-2.8, -0.24, 2.8], "In139": [-2.87, 2.82, -0.04], "In124": [-2.79, -0.12, -2.91], "In154": [2.98, -0.18, 2.8], "In140": [-2.77, -3.01, 0.04], "In160": [-0.01, -3.03, 2.8], "In127": [0.12, 2.86, -3.03], "In137": [3.07, 2.84, -0.09], "In128": [0.12, -3.05, -2.96], "In122": [3.07, -0.12, -2.98], "In138": [3.04, -3.11, -0.05]}}, "change of HSE06's formation energy in a cell of twice the area, eV": 0.08, "higher_forms_without_the_electronic_search": {"r²SCAN": [{"eV_higher": 0.11, "net_spin_moment_mu_B": 1, "new_bonds_angstrom": {"P136–P193": 2.4, "P148–P193": 2.3, "P152–P193": 2.32}}]}}], "to_add_to_HSE06's_formation_energies_eV": {"with P from InP that is in equilibrium with the element In": 0.67, "with In from InP that is in equilibrium with the element P": -0.67}, "HSE06's levels beyond that range, without the electronic search, eV": {"−1/−2": 1.62}, "agreement_of_the_functionals": {"formation_energies_of_one_sign": "4 of 4"}, "run_times": ["r²SCAN relaxation in our DFT code, 14 runs (192 atoms): 85 to 668 s each on 16 vCPUs (AMD EPYC, Intel Xeon, Intel Xeon 6975P-C).", "search of the defect's forms with the learned potential PET-MAD, 2 runs (192 atoms): 118 to 135 s each on 16 vCPUs (AMD EPYC).", "r²SCAN single point with a search for lower states in our DFT code, 8 runs (192 atoms): 127 to 863 s each on 32 vCPUs (AMD EPYC, AMD EPYC 9755, Intel Xeon).", "r²SCAN rough single points on the proposed forms in our DFT code, 4 runs (192 atoms): 66 to 249 s each on 16 vCPUs (AMD EPYC).", "r²SCAN relaxation in our DFT code, 8 runs (192 atoms): 155 to 532 s each on 32 vCPUs (AMD EPYC).", "relaxations with a learned potential, and not DFT, 10 runs (192 atoms): 3 to 10 s each on one shared H100.", "r²SCAN relaxation in our DFT code, 4 runs (192 atoms): 18 to 23 s each on one H100.", "r²SCAN single point with a search for lower states in our DFT code, 3 runs (192 atoms): 16 to 52 s each on one H100.", "HSE06 relaxation in our DFT code (192 atoms): 293 s on 32 vCPUs (AMD EPYC).", "HSE06 single point with a search for lower states in our DFT code (192 atoms): 58 s on one H200.", "HSE06 relaxation in our DFT code, 11 runs (192 to 384 atoms): 19 to 148 s each on one H100.", "HSE06 single point with a search for lower states in our DFT code, 9 runs (192 atoms): 57 to 68 s each on one H100.", "HISS single point with a search for lower states in our DFT code, 5 runs (192 atoms): 74 to 92 s each on one H100.", "TASK single point with a search for lower states in our DFT code, 4 runs (192 atoms): 16 to 22 s each on one H100.", "TASK single point with a search for lower states in our DFT code (192 atoms): 143 s on 32 vCPUs (AMD EPYC)."]}